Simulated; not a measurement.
{"formula": "K2HfSe3", "space_group": "C2/m", "property": "effective masses", "method": {"name": "r²SCAN+rVV10 without spin–orbit coupling or phonons, as the bare bands' conductivity masses, averaged over each edge's carriers at 300 K", "program": "The DFT code and BoltzTraP2 26.3.1", "known_error": "In our tests against HSE06 with spin–orbit coupling, r²SCAN's mean masses were 8% off for the electrons of 12 semiconductors and 13% off for the holes of nine, which were mostly too light."}, "notes": ["A carrier's mass is the harmonic mean over directions.", "The distance to the next band is the least at one k-point, among the states within 0.1 eV of the edge.", "Coordinates of k are in the reciprocal axes of the conventional cell.", "The remaining notes are on the crystal's structure and ground state.", "The gap in r²SCAN+rVV10 is typically 20 to 30% too narrow, by our tests.", "With spin–orbit coupling a gap in r²SCAN+rVV10 is usually too narrow, so it needn't be nearer the real one than the gap without."], "structure": {"cell": {"a": 7.161, "b": 12.413, "c": 7.892, "beta": 107.98}, "sites": [["K", "2a", 0, 0, 0], ["K", "2d", 0, 0.5, 0.5], ["K", "4g", 0, 0.3489, 0], ["Hf", "4h", 0, 0.1687, 0.5], ["Se", "4i", 0.1889, 0, 0.699], ["Se", "8j", 0.2402, 0.1901, 0.2952]], "relaxed_in": "r²SCAN+rVV10", "starting_structure": "a calculated one, made by putting other elements into a structure from the Materials Project or the Crystallography Open Database and relaxing it with the learned potential PET-OMat"}, "values": {"electron_mass_mₑ": 1.3, "electron_masses_by_direction_mₑ": {"normal to the bc plane": 0.96, "along c": 1.6, "along b": 1.8}, "electron_density_of_states_mass_mₑ": 3.1, "effective_density_of_conduction_states_at_300_K_per_cm3": 1.4e+20, "conduction_bottom_at": "near k = (0, 0.89, 0)", "distance_to_the_next_conduction_band_eV": 0.05, "hole_mass_mₑ": 0.9, "hole_masses_by_direction_mₑ": {"at 2° from a": 0.43, "along b": 1.2, "at 2° from the normal to the ab plane": 6.7}, "hole_density_of_states_mass_mₑ": 1.4, "effective_density_of_valence_states_at_300_K_per_cm3": 4.1e+19, "valence_top_at": "Γ", "distance_to_the_next_valence_band_eV": 0.0}, "ground_state": {"method": "r²SCAN+rVV10", "program": "dft", "energy_above_hull_meV_per_atom": 0, "magnetic_order": "none"}, "run_times": {"this_property": ["r²SCAN+rVV10 single point with band energies, 6 runs (12 atoms, 30 k-points): from 9 s (bands at 139 k-points) to 35 s (bands at 320 k-points) on 16 vCPUs, summing to 2.3 min.", "r²SCAN+rVV10 single point with band energies (12 atoms, 30 k-points, bands at 1 k-point): 15 s on 4 vCPUs (Intel Xeon).", "BoltzTraP2, band interpolation and Boltzmann transport (12 atoms, 6 bands, 717 irreducible k-points): 32 s on 4 vCPUs (AMD EPYC).", "Together these used 40 vCPU-minutes."]}}